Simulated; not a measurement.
{"formula": "La2Sb", "space_group": "I4/mmm", "property": "electric field gradients and quadrupole couplings", "method": {"name": "r²SCAN+rVV10", "program": "dft", "known_error": "In our tests on 74 crystals, none a known magnet or with a U, 83 quadrupole couplings lay typically 10% from the measured ones, but small ones can be far off, and in four salts with nearly degenerate d orbitals Fe's Mössbauer splittings were mostly 1.6 to 3 times too large."}, "notes": ["The gradients are for atoms at rest. Vzz is the tensor's principal value of largest size. A coupling is the size of eQVzz/h, for the isotope's tabulated quadrupole moment Q (Stone, IAEA, INDC(NDS)-0833, 2021). A site's number counts its element's sites in the structure's order.", "Spin–orbit coupling is left out, which can move the gradients at and beside Sb. In our tests it moved some heavy elements' by next to nothing, and Bi's in Bi₂Se₃ by over half.", "The gradients are those of the magnetic state, whose order, uneven filling of the orbitals or slight distortion can give a site a gradient or an asymmetry that the structure's symmetry forbids. Where it makes a site's atoms differ, the largest is given. An NQR line leaves out the hyperfine field of that order, which would split it."], "caution": "Some of these results are doubtful; see the notes after them.", "structure": {"cell": {"a": 4.603, "c": 18.4}, "sites": [["La", "4c", 0, 0.5, 0], ["La", "4e", 0, 0, 0.1813], ["Sb", "4e", 0, 0, 0.3636]], "relaxed_in": "r²SCAN+rVV10", "starting_structure": "a measured one from the Crystallography Open Database"}, "values": {"sites": {"La1": {"Vzz_1e21_V_per_m2": -20.4, "asymmetry": 0.54, "isotope": "139La", "quadrupole_coupling_size_MHz": 102, "highest_NQR_line_MHz": 21.1}, "La2": {"Vzz_1e21_V_per_m2": -2.04, "asymmetry": 0.0, "isotope": "139La", "quadrupole_coupling_size_MHz": 10.2, "highest_NQR_line_MHz": 2.18}, "Sb": {"Vzz_1e21_V_per_m2": 1.11, "asymmetry": 0.0, "Vzz_axis": "along c (towards a neighbouring La)", "isotope": "121Sb", "quadrupole_coupling_size_MHz": 14.6, "highest_NQR_line_MHz": 4.38}}}, "ground_state": {"method": "r²SCAN+rVV10", "program": "dft", "energy_above_hull_meV_per_atom": 0, "magnetic_order": "ferromagnetic", "kind_of_order_is_decided_in_this_method": false}, "notes_on_the_results": {"notes": ["By Löwdin's projections, Sb's p orbital along the axis of Vzz holds 1.25 electrons, and the two across it 1.27 each on average. These counts move charge from anions to cations, so they compare only between sites with like neighbours, and to about 0.03 electron. So small an imbalance says little about the gradient.", "At La1 and La2, a coarser mesh of k-points may change the gradient by up to a quarter, or by 0.04 × 10²¹ V/m² where it is small.", "The remaining notes are on the crystal's structure and ground state.", "The magnetic order is undecided, since the lowest states are too close to rank with confidence. DFT often gives a metal weak moments that the real one lacks, so this one's may not be real."]}, "run_times": {"this_property": ["r²SCAN+rVV10 single point with electric field gradients, 2 runs (6 atoms, spin-polarised): 46 s (1,125 k-points) and 87 s (1,944 k-points) on 16 vCPUs.", "r²SCAN+rVV10 single point (6 atoms, 512 k-points, spin-polarised): 35 s on 16 vCPUs (Intel Xeon).", "Together these used 45 vCPU-minutes."]}}